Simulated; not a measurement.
{"material": "amorphous Sc₁O₀.₉₁N₀.₃₉ on SiGe", "family": "amorphous insulators on silicon, germanium and other cubic channels", "design": {"channel": "SiGe", "host": "Sc", "guest": null, "share": 0.4, "nitrogen": 0.3}, "what": "one periodic stack of amorphous Sc₁O₀.₉₁N₀.₃₉ and SiGe(001), with two interfaces", "formula": "Sc56Ge44N26O61Si44", "method": "A stack is periodic, with two abrupt interfaces on SiGe(001), and has no native oxide, interlayer, hydrogen or fixed charge. The insulator has just enough extra anions to take the electrons of the faces' cut bonds. The channel is an unstrained, ordered cell of eight atoms, and not a random alloy. The insulator was melted and quenched between the faces by the learned potential PET-MAD, with every mass set to 25 u, under restraints that keep the channel whole, its back bonds free of anions, the anions apart and the film unpolarised. Then r²SCAN relaxed it for up to about eight steps at one k-point, with the channel's inner planes held, and lined up the two sides by the potentials at their atoms. The insulator's edges are medians over 6 cells of the glass alone, which PET-MAD quenched and r²SCAN relaxed. They are from PBE0 with 1/ε∞ of exact exchange, in one snapshot of PET-MAD's zero-point and 300 K vibrations. The channel's edges are HSE06's at r²SCAN's lattice, with the valence edge raised as spin–orbit coupling raises r²SCAN's. The code is our DFT code, but for the channel's lattice and spin–orbit shift and the glass's ε∞, which are VASP's.", "check_against_measurements": {"summary": "This method failed its check, against internal photoemission from one group on 12 channels and photoemission from seven groups on silicon. Between channels, a change in the insulator's conduction edge over the channel's valence edge was 0.68 eV off (root mean square), where 0.5 was allowed and predicting no change gives 0.70. A change of insulator was 0.69 eV off for electrons, against 0.64, and 0.87 for holes, against 0.92. Without silica, both were about twice as far off as predicting no change. Against internal photoemission, the conduction edges of insulators other than silica lay 0.5 eV too low on silicon, on average, and 0.5 eV too high on germanium. Barriers for holes were 0.7 eV too high on average, and Al₂O₃'s and HfO₂'s on silicon 0.9 to 2.3 eV too high. Nine of the alloy channels weren't compared, SiGe among them. The channel's gap, which the barrier for electrons subtracts, is unchecked, as are the density, the permittivity and the bonds.", "properties": {}}, "caveats": ["The potential feels no long-range field, and it sets where the ions near the interface end up, and so the interface's dipole. Melting eight pairs again in r²SCAN moved their mean barriers by up to 0.7 eV, and the standard errors leave that out.", "A stack has a gap if r²SCAN gives it over 0.3 eV at its one k-point. The others are averaged in, and the mean is unsound if they are the majority.", "By our own rule, a cell is partly crystallised if its cations' strongest Bragg peak is over half a perfect crystal's. Glassy ones have 0.15 to 0.4 of it, and some lie between.", "The hybrid's gaps of these glasses can miss those of real films by about 2 eV either way. Silica's is 9.9 eV against a measured 8.9 (Afanas'ev and Stesmans, 2000)."], "this_stack": {"electron_barrier_ev": 2.312, "hole_barrier_ev": 0.776, "r2scan_gap_at_one_k_point_ev": 0.124}, "mean_of_all_stacks": {"electron_barrier_ev": 1.662, "hole_barrier_ev": 1.426, "percent_with_a_gap": 50.0}, "partly_crystallised": false, "strongest_bragg_peak_of_the_cations": 0.296, "mean_atom_of_the_channel_faces": {"bonds_to_insulator_anions": 1.812, "bonds_to_insulator_cations": 0.062, "bonds_along_the_face": 0.0, "share_with_under_four_bonds": 0.125}, "largest_force_left_ev_angstrom": 0.341, "quench_ps": 14.1, "structure_from_learned_potential": {"lattice_angstrom": [[11.106, 0.0, 0.0], [0.0, 11.106, 0.0], [0.0, 0.0, 31.157]], "sites_fractional": [["Si", 0.9619, 0.9337, 0.4479], ["Ge", 0.2255, 0.2227, 0.4535], ["Si", 0.0417, 0.5136, 0.4514], ["Ge", 0.2306, 0.7176, 0.4359], ["Si", 0.5166, 0.0178, 0.451], ["Ge", 0.7462, 0.2256, 0.4452], ["Si", 0.5526, 0.5354, 0.4526], ["Ge", 0.7532, 0.7401, 0.438], ["Si", 0.1345, 0.3709, 0.4047], ["Ge", 0.3771, 0.129, 0.4053], ["Si", 0.1172, 0.8703, 0.4], ["Ge", 0.4, 0.6187, 0.4029], ["Si", 0.6253, 0.3763, 0.4051], ["Ge", 0.8847, 0.1056, 0.4016], ["Si", 0.6192, 0.8778, 0.402], ["Ge", 0.8917, 0.6093, 0.4015], ["Si", 0.0057, 0.2484, 0.3593], ["Ge", 0.2489, 0.0025, 0.3587], ["Si", 0.001, 0.7438, 0.3557], ["Ge", 0.2512, 0.5003, 0.3584], ["Si", 0.502, 0.2521, 0.3589], ["Ge", 0.7451, 0.9988, 0.3561], ["Si", 0.5044, 0.7537, 0.3563], ["Ge", 0.7499, 0.4961, 0.3577], ["Si", 0.1223, 0.125, 0.3119], ["Ge", 0.3778, 0.375, 0.3119], ["Si", 0.1223, 0.625, 0.3119], ["Ge", 0.3778, 0.875, 0.3119], ["Si", 0.6223, 0.125, 0.3119], ["Ge", 0.8778, 0.375, 0.3119], ["Si", 0.6223, 0.625, 0.3119], ["Ge", 0.8778, 0.875, 0.3119], ["Si", 0.0027, 0.0, 0.2673], ["Ge", 0.2472, 0.25, 0.2673], ["Si", 0.0027, 0.5, 0.2673], ["Ge", 0.2472, 0.75, 0.2673], ["Si", 0.5027, 0.0, 0.2673], ["Ge", 0.7472, 0.25, 0.2673], ["Si", 0.5027, 0.5, 0.2673], ["Ge", 0.7472, 0.75, 0.2673], ["Si", 0.1223, 0.375, 0.2228], ["Ge", 0.3778, 0.125, 0.2228], ["Si", 0.1223, 0.875, 0.2228], ["Ge", 0.3778, 0.625, 0.2228], ["Si", 0.6223, 0.375, 0.2228], ["Ge", 0.8778, 0.125, 0.2228], ["Si", 0.6223, 0.875, 0.2228], ["Ge", 0.8778, 0.625, 0.2228], ["Si", 0.0027, 0.25, 0.1782], ["Ge", 0.2472, 0.0, 0.1782], ["Si", 0.0027, 0.75, 0.1782], ["Ge", 0.2472, 0.5, 0.1782], ["Si", 0.5027, 0.25, 0.1782], ["Ge", 0.7472, 0.0, 0.1782], ["Si", 0.5027, 0.75, 0.1782], ["Ge", 0.7472, 0.5, 0.1782], ["Si", 0.1223, 0.125, 0.1337], ["Ge", 0.3778, 0.375, 0.1337], ["Si", 0.1223, 0.625, 0.1337], ["Ge", 0.3778, 0.875, 0.1337], ["Si", 0.6223, 0.125, 0.1337], ["Ge", 0.8778, 0.375, 0.1337], ["Si", 0.6223, 0.625, 0.1337], ["Ge", 0.8778, 0.875, 0.1337], ["Si", 0.9963, 0.9989, 0.0883], ["Ge", 0.2466, 0.2489, 0.0883], ["Si", 0.9995, 0.5026, 0.0875], ["Ge", 0.2449, 0.7538, 0.0884], ["Si", 0.5, 0.0027, 0.086], ["Ge", 0.7374, 0.2585, 0.0889], ["Si", 0.4987, 0.5068, 0.091], ["Ge", 0.7541, 0.7466, 0.0855], ["Si", 0.1145, 0.3703, 0.045], ["Ge", 0.377, 0.1349, 0.0387], ["Si", 0.11, 0.8659, 0.0428], ["Ge", 0.3804, 0.6301, 0.0458], ["Si", 0.617, 0.3945, 0.0444], ["Ge", 0.8668, 0.1321, 0.0469], ["Si", 0.6179, 0.869, 0.0429], ["Ge", 0.887, 0.6208, 0.0352], ["Si", 0.9962, 0.2381, 0.9996], ["Ge", 0.2038, 0.0284, 0.0029], ["Si", 0.0559, 0.7036, 0.9865], ["Ge", 0.246, 0.5022, 0.0048], ["Si", 0.4668, 0.3063, 0.9988], ["Ge", 0.7398, 0.0052, 0.0005], ["Si", 0.5167, 0.7275, 0.9966], ["Ge", 0.7327, 0.5121, 0.9898], ["O", 0.7318, 0.2223, 0.7962], ["Sc", 0.3087, 0.0826, 0.8445], ["O", 0.1306, 0.076, 0.8774], ["O", 0.3973, 0.9438, 0.8833], ["Sc", 0.122, 0.5786, 0.5401], ["O", 0.8575, 0.9464, 0.9678], ["Sc", 0.307, 0.8288, 0.9199], ["N", 0.2763, 0.5156, 0.5722], ["N", 0.1602, 0.6005, 0.9677], ["Sc", 0.4105, 0.8893, 0.5617], ["O", 0.6222, 0.4535, 0.8906], ["Sc", 0.1496, 0.3601, 0.8259], ["O", 0.6256, 0.1119, 0.4673], ["O", 0.5212, 0.7471, 0.5594], ["O", 0.7947, 0.0038, 0.5517], ["N", 0.7768, 0.5013, 0.5565], ["Sc", 0.9986, 0.166, 0.4976], ["O", 0.6074, 0.8854, 0.7857], ["O", 0.6284, 0.9763, 0.8665], ["Sc", 0.153, 0.1403, 0.5946], ["N", 0.5432, 0.6744, 0.8265], ["Sc", 0.2045, 0.5238, 0.7513], ["O", 0.2122, 0.9456, 0.9527], ["Sc", 0.6067, 0.2117, 0.7047], ["O", 0.3328, 0.2248, 0.5882], ["Sc", 0.9143, 0.4315, 0.6846], ["Sc", 0.6175, 0.9165, 0.6844], ["Sc", 0.4037, 0.6279, 0.6007], ["O", 0.6022, 0.5751, 0.7147], ["Sc", 0.8614, 0.1314, 0.7455], ["N", 0.298, 0.3564, 0.7291], ["O", 0.2524, 0.2249, 0.8111], ["Sc", 0.5042, 0.854, 0.8376], ["Sc", 0.8836, 0.3125, 0.8151], ["O", 0.7682, 0.9841, 0.6398], ["Sc", 0.6494, 0.0582, 0.8054], ["O", 0.5413, 0.2737, 0.9555], ["O", 0.6289, 0.7828, 0.6411], ["N", 0.0408, 0.7362, 0.5622], ["O", 0.363, 0.522, 0.8902], ["N", 0.3597, 0.1904, 0.8973], ["Sc", 0.5181, 0.0897, 0.9089], ["Sc", 0.4036, 0.5488, 0.8246], ["N", 0.159, 0.7095, 0.7428], ["O", 0.5894, 0.29, 0.647], ["O", 0.0051, 0.4541, 0.4974], ["N", 0.7931, 0.5028, 0.6443], ["O", 0.6181, 0.6316, 0.9829], ["Sc", 0.6726, 0.8833, 0.5895], ["N", 0.4648, 0.1013, 0.7971], ["O", 0.6935, 0.7918, 0.7209], ["Sc", 0.9148, 0.57, 0.7912], ["Sc", 0.097, 0.9263, 0.7363], ["Sc", 0.2623, 0.1995, 0.6965], ["O", 0.2577, 0.0047, 0.5626], ["Sc", 0.7517, 0.9174, 0.9101], ["Sc", 0.7122, 0.4516, 0.7433], ["O", 0.6925, 0.0608, 0.7246], ["Sc", 0.4039, 0.9916, 0.7468], ["Sc", 0.2107, 0.7586, 0.8063], ["Sc", 0.8873, 0.6159, 0.5939], ["N", 0.1315, 0.3673, 0.8918], ["Sc", 0.7999, 0.837, 0.7712], ["N", 0.0284, 0.9988, 0.6135], ["Sc", 0.6799, 0.1552, 0.5359], ["O", 0.3186, 0.7908, 0.6073], ["O", 0.8949, 0.7365, 0.6485], ["N", 0.0923, 0.135, 0.9755], ["O", 0.0992, 0.9068, 0.8008], ["Sc", 0.0199, 0.9658, 0.9354], ["O", 0.7759, 0.7516, 0.5594], ["O", 0.1615, 0.2669, 0.6461], ["O", 0.0168, 0.4203, 0.7873], ["N", 0.7559, 0.4804, 0.8069], ["O", 0.4412, 0.9815, 0.4938], ["O", 0.835, 0.9979, 0.7936], ["N", 0.9179, 0.9346, 0.8834], ["Sc", 0.1864, 0.2052, 0.917], ["O", 0.447, 0.838, 0.7098], ["O", 0.6115, 0.2196, 0.881], ["O", 0.0161, 0.9864, 0.4931], ["O", 0.2076, 0.7465, 0.8743], ["O", 0.9108, 0.3104, 0.9656], ["O", 0.3206, 0.2765, 0.4985], ["O", 0.5542, 0.3486, 0.7435], ["Sc", 0.175, 0.4453, 0.6274], ["O", 0.9362, 0.8336, 0.7269], ["Sc", 0.688, 0.6069, 0.8575], ["O", 0.2377, 0.0416, 0.7311], ["O", 0.9848, 0.1767, 0.7966], ["O", 0.0261, 0.4813, 0.587], ["Sc", 0.7179, 0.3144, 0.9244], ["O", 0.3576, 0.8593, 0.7962], ["O", 0.9805, 0.052, 0.708], ["O", 0.3429, 0.5768, 0.6612], ["N", 0.6549, 0.6393, 0.4686], ["N", 0.8402, 0.3299, 0.8776], ["O", 0.3555, 0.3916, 0.9782], ["N", 0.4456, 0.1192, 0.6876], ["Sc", 0.9969, 0.0252, 0.8329], ["Sc", 0.6812, 0.4059, 0.6049], ["Sc", 0.8976, 0.3691, 0.5457], ["N", 0.8681, 0.571, 0.727], ["O", 0.5315, 0.5017, 0.5833], ["Sc", 0.4028, 0.2719, 0.7793], ["N", 0.3828, 0.599, 0.7529], ["O", 0.651, 0.0409, 0.9532], ["O", 0.0148, 0.7777, 0.9437], ["O", 0.8101, 0.3034, 0.717], ["Sc", 0.9657, 0.4165, 0.9117], ["N", 0.0159, 0.2071, 0.558], ["Sc", 0.9116, 0.8517, 0.534], ["Sc", 0.6425, 0.6158, 0.5376], ["O", 0.8583, 0.7241, 0.8184], ["O", 0.4932, 0.4921, 0.4971], ["N", 0.1451, 0.6182, 0.4682], ["Sc", 0.4088, 0.3985, 0.5441], ["Sc", 0.295, 0.7347, 0.693], ["Sc", 0.1436, 0.8532, 0.6016], ["N", 0.8621, 0.8327, 0.4678], ["Sc", 0.3828, 0.1336, 0.5342], ["Sc", 0.48, 0.1642, 0.6214], ["Sc", 0.0137, 0.6839, 0.6986], ["Sc", 0.4396, 0.4774, 0.7091], ["Sc", 0.7368, 0.6595, 0.6764], ["O", 0.7576, 0.7378, 0.8981], ["O", 0.4622, 0.3767, 0.8293], ["O", 0.9902, 0.5753, 0.8807], ["Sc", 0.532, 0.7171, 0.7547], ["O", 0.4449, 0.784, 0.957], ["O", 0.5308, 0.2501, 0.5462], ["N", 0.8217, 0.2436, 0.4958], ["Sc", 0.9256, 0.921, 0.6637], ["N", 0.2143, 0.5418, 0.8185], ["O", 0.1339, 0.8192, 0.669], ["O", 0.0831, 0.5159, 0.6789], ["Sc", 0.6423, 0.3416, 0.835], ["Sc", 0.1867, 0.5641, 0.8886], ["Sc", 0.8823, 0.1029, 0.5955], ["O", 0.7731, 0.2499, 0.5831], ["Sc", 0.4437, 0.3643, 0.9005], ["Sc", 0.932, 0.745, 0.8806], ["N", 0.5319, 0.0168, 0.5817]]}, "structure_after_r2scan": {"lattice_angstrom": [[11.106, 0.0, 0.0], [0.0, 11.106, 0.0], [0.0, 0.0, 31.157]], "sites_fractional": [["Si", 0.9592, 0.9343, 0.448], ["Ge", 0.2242, 0.226, 0.4557], ["Si", 0.0391, 0.5059, 0.4507], ["Ge", 0.223, 0.7114, 0.4338], ["Si", 0.5147, 0.0201, 0.449], ["Ge", 0.7446, 0.224, 0.4463], ["Si", 0.5493, 0.5344, 0.4526], ["Ge", 0.7504, 0.7411, 0.4389], ["Si", 0.1347, 0.3687, 0.4023], ["Ge", 0.3724, 0.1319, 0.4038], ["Si", 0.1139, 0.8695, 0.3998], ["Ge", 0.3989, 0.6196, 0.403], ["Si", 0.6251, 0.3741, 0.406], ["Ge", 0.8824, 0.1069, 0.4017], ["Si", 0.6178, 0.8787, 0.4008], ["Ge", 0.8897, 0.6064, 0.4012], ["Si", 0.0039, 0.247, 0.3586], ["Ge", 0.247, 0.0007, 0.3584], ["Si", 0.9991, 0.7416, 0.3557], ["Ge", 0.25, 0.5013, 0.3579], ["Si", 0.5019, 0.2521, 0.3588], ["Ge", 0.7453, 0.9981, 0.3559], ["Si", 0.5029, 0.753, 0.3562], ["Ge", 0.7471, 0.4941, 0.3577], ["Si", 0.1223, 0.125, 0.3119], ["Ge", 0.3778, 0.375, 0.3119], ["Si", 0.1223, 0.625, 0.3119], ["Ge", 0.3778, 0.875, 0.3119], ["Si", 0.6223, 0.125, 0.3119], ["Ge", 0.8778, 0.375, 0.3119], ["Si", 0.6223, 0.625, 0.3119], ["Ge", 0.8778, 0.875, 0.3119], ["Si", 0.0027, 0.0, 0.2673], ["Ge", 0.2472, 0.25, 0.2673], ["Si", 0.0027, 0.5, 0.2673], ["Ge", 0.2472, 0.75, 0.2673], ["Si", 0.5027, 0.0, 0.2673], ["Ge", 0.7472, 0.25, 0.2673], ["Si", 0.5027, 0.5, 0.2673], ["Ge", 0.7472, 0.75, 0.2673], ["Si", 0.1223, 0.375, 0.2228], ["Ge", 0.3778, 0.125, 0.2228], ["Si", 0.1223, 0.875, 0.2228], ["Ge", 0.3778, 0.625, 0.2228], ["Si", 0.6223, 0.375, 0.2228], ["Ge", 0.8778, 0.125, 0.2228], ["Si", 0.6223, 0.875, 0.2228], ["Ge", 0.8778, 0.625, 0.2228], ["Si", 0.0027, 0.25, 0.1782], ["Ge", 0.2472, 0.0, 0.1782], ["Si", 0.0027, 0.75, 0.1782], ["Ge", 0.2472, 0.5, 0.1782], ["Si", 0.5027, 0.25, 0.1782], ["Ge", 0.7472, 0.0, 0.1782], ["Si", 0.5027, 0.75, 0.1782], ["Ge", 0.7472, 0.5, 0.1782], ["Si", 0.1223, 0.125, 0.1337], ["Ge", 0.3778, 0.375, 0.1337], ["Si", 0.1223, 0.625, 0.1337], ["Ge", 0.3778, 0.875, 0.1337], ["Si", 0.6223, 0.125, 0.1337], ["Ge", 0.8778, 0.375, 0.1337], ["Si", 0.6223, 0.625, 0.1337], ["Ge", 0.8778, 0.875, 0.1337], ["Si", 0.995, 0.9985, 0.0875], ["Ge", 0.2475, 0.2491, 0.0881], ["Si", 0.9993, 0.5029, 0.088], ["Ge", 0.2457, 0.7546, 0.0891], ["Si", 0.4997, 0.0043, 0.086], ["Ge", 0.7414, 0.2544, 0.0899], ["Si", 0.4966, 0.509, 0.0924], ["Ge", 0.7499, 0.7499, 0.0862], ["Si", 0.1152, 0.372, 0.0456], ["Ge", 0.3796, 0.1368, 0.0375], ["Si", 0.1171, 0.8702, 0.0422], ["Ge", 0.3812, 0.6315, 0.0464], ["Si", 0.6087, 0.382, 0.0483], ["Ge", 0.8683, 0.1325, 0.045], ["Si", 0.6197, 0.8738, 0.0423], ["Ge", 0.9046, 0.6393, 0.0361], ["Si", 0.997, 0.2452, 1.0], ["Ge", 0.2055, 0.0349, 0.0023], ["Si", 0.0715, 0.7152, 0.9856], ["Ge", 0.2481, 0.5021, 0.0066], ["Si", 0.4695, 0.3066, 0.9974], ["Ge", 0.7436, 0.0051, 0.9985], ["Si", 0.5168, 0.7314, 0.9987], ["Ge", 0.7242, 0.5345, 0.0128], ["O", 0.741, 0.2238, 0.7953], ["Sc", 0.3143, 0.0858, 0.8439], ["O", 0.1363, 0.0815, 0.8773], ["O", 0.4051, 0.9454, 0.8817], ["Sc", 0.1168, 0.5715, 0.5388], ["O", 0.862, 0.9478, 0.966], ["Sc", 0.3146, 0.8364, 0.9192], ["N", 0.2688, 0.5147, 0.5734], ["N", 0.1684, 0.6049, 0.9698], ["Sc", 0.4044, 0.895, 0.5544], ["O", 0.6456, 0.4524, 0.8886], ["Sc", 0.1534, 0.359, 0.8312], ["O", 0.6199, 0.1146, 0.4667], ["O", 0.5233, 0.7587, 0.5588], ["O", 0.7915, 0.0006, 0.5521], ["N", 0.77, 0.4989, 0.5536], ["Sc", 0.9993, 0.1643, 0.4984], ["O", 0.6119, 0.888, 0.7831], ["O", 0.6363, 0.9747, 0.8643], ["Sc", 0.1536, 0.1279, 0.5929], ["N", 0.5564, 0.6769, 0.825], ["Sc", 0.2069, 0.5108, 0.7568], ["O", 0.2216, 0.9578, 0.9516], ["Sc", 0.609, 0.2123, 0.7036], ["O", 0.3351, 0.2351, 0.5871], ["Sc", 0.9099, 0.4279, 0.6779], ["Sc", 0.6181, 0.9186, 0.6853], ["Sc", 0.3959, 0.6363, 0.6005], ["O", 0.6069, 0.5743, 0.7142], ["Sc", 0.8662, 0.134, 0.7442], ["N", 0.3053, 0.3525, 0.7274], ["O", 0.2591, 0.2316, 0.8128], ["Sc", 0.5093, 0.856, 0.8346], ["Sc", 0.8926, 0.3185, 0.8131], ["O", 0.7641, 0.9873, 0.6401], ["Sc", 0.6553, 0.06, 0.8025], ["O", 0.5541, 0.2892, 0.9557], ["O", 0.6276, 0.7874, 0.6408], ["N", 0.031, 0.7245, 0.5608], ["O", 0.3815, 0.5247, 0.8927], ["N", 0.3723, 0.1902, 0.8978], ["Sc", 0.5281, 0.0851, 0.9053], ["Sc", 0.414, 0.5525, 0.8269], ["N", 0.1439, 0.6857, 0.7482], ["O", 0.581, 0.297, 0.6473], ["O", 0.0036, 0.4414, 0.4954], ["N", 0.7842, 0.5036, 0.6393], ["O", 0.6212, 0.6312, 0.9858], ["Sc", 0.6639, 0.8829, 0.5874], ["N", 0.4669, 0.1006, 0.7972], ["O", 0.7017, 0.792, 0.7197], ["Sc", 0.9277, 0.5748, 0.7839], ["Sc", 0.098, 0.9237, 0.7344], ["Sc", 0.2645, 0.1963, 0.6958], ["O", 0.2649, 0.0244, 0.5549], ["Sc", 0.7595, 0.9147, 0.9078], ["Sc", 0.718, 0.4497, 0.7409], ["O", 0.6949, 0.063, 0.7258], ["Sc", 0.4061, 0.9903, 0.746], ["Sc", 0.2115, 0.7573, 0.8075], ["Sc", 0.8831, 0.616, 0.5912], ["N", 0.1473, 0.3698, 0.8976], ["Sc", 0.8062, 0.838, 0.7707], ["N", 0.0246, 0.9821, 0.611], ["Sc", 0.6761, 0.1521, 0.538], ["O", 0.303, 0.7932, 0.5943], ["O", 0.901, 0.7353, 0.6466], ["N", 0.0926, 0.1416, 0.9761], ["O", 0.1029, 0.9065, 0.8001], ["Sc", 0.0255, 0.9729, 0.9336], ["O", 0.7724, 0.7502, 0.559], ["O", 0.1592, 0.2497, 0.6454], ["O", 0.0315, 0.4273, 0.7877], ["N", 0.7696, 0.4792, 0.8041], ["O", 0.4377, 0.9783, 0.4902], ["O", 0.8416, 0.999, 0.7926], ["N", 0.9257, 0.9358, 0.882], ["Sc", 0.1996, 0.2045, 0.9189], ["O", 0.4526, 0.8351, 0.711], ["O", 0.6213, 0.2204, 0.8786], ["O", 0.0146, 0.9846, 0.493], ["O", 0.2187, 0.7472, 0.8751], ["O", 0.9084, 0.322, 0.9675], ["O", 0.3267, 0.2836, 0.4964], ["O", 0.5594, 0.3465, 0.7445], ["Sc", 0.1634, 0.4258, 0.6219], ["O", 0.9396, 0.8264, 0.7263], ["Sc", 0.7072, 0.6101, 0.8533], ["O", 0.2402, 0.0415, 0.7315], ["O", 0.9911, 0.1804, 0.7938], ["O", 0.0175, 0.4716, 0.5833], ["Sc", 0.7305, 0.3073, 0.9188], ["O", 0.3592, 0.8534, 0.7943], ["O", 0.9813, 0.0461, 0.707], ["O", 0.3606, 0.5924, 0.6626], ["N", 0.6525, 0.6389, 0.4675], ["N", 0.8643, 0.3229, 0.877], ["O", 0.3567, 0.3916, 0.9806], ["N", 0.4521, 0.1111, 0.6864], ["Sc", 0.0028, 0.0296, 0.8308], ["Sc", 0.6679, 0.401, 0.6013], ["Sc", 0.8923, 0.3639, 0.5458], ["N", 0.8694, 0.5636, 0.7215], ["O", 0.5257, 0.5123, 0.5821], ["Sc", 0.4075, 0.2737, 0.7792], ["N", 0.3843, 0.6006, 0.7526], ["O", 0.6531, 0.0408, 0.952], ["O", 0.029, 0.7859, 0.9431], ["O", 0.8111, 0.3009, 0.713], ["Sc", 0.9795, 0.418, 0.9135], ["N", 0.0149, 0.2018, 0.559], ["Sc", 0.9101, 0.8523, 0.5354], ["Sc", 0.6348, 0.6191, 0.5377], ["O", 0.8649, 0.718, 0.8177], ["O", 0.4875, 0.4995, 0.4973], ["N", 0.1392, 0.6128, 0.4666], ["Sc", 0.4058, 0.4025, 0.5457], ["Sc", 0.3038, 0.7217, 0.7034], ["Sc", 0.1289, 0.8264, 0.6065], ["N", 0.8587, 0.834, 0.4673], ["Sc", 0.3892, 0.1411, 0.5333], ["Sc", 0.4791, 0.1667, 0.6204], ["Sc", 0.0193, 0.6751, 0.6962], ["Sc", 0.4433, 0.4772, 0.7081], ["Sc", 0.735, 0.66, 0.6743], ["O", 0.7719, 0.7361, 0.8978], ["O", 0.4711, 0.3799, 0.8293], ["O", 0.0059, 0.5775, 0.8861], ["Sc", 0.5425, 0.7158, 0.754], ["O", 0.4491, 0.7849, 0.9579], ["O", 0.539, 0.2654, 0.5492], ["N", 0.8202, 0.2365, 0.4967], ["Sc", 0.9163, 0.9168, 0.6643], ["N", 0.2269, 0.5338, 0.8232], ["O", 0.1466, 0.8095, 0.6737], ["O", 0.0771, 0.509, 0.6706], ["Sc", 0.6494, 0.3459, 0.831], ["Sc", 0.2026, 0.5639, 0.8916], ["Sc", 0.8804, 0.0978, 0.5959], ["O", 0.7724, 0.2471, 0.584], ["Sc", 0.4585, 0.3637, 0.8987], ["Sc", 0.9443, 0.7448, 0.8793], ["N", 0.5293, 0.0267, 0.5757]]}, "definitions": "The barrier for holes is the channel's valence edge less the insulator's, and that for electrons is the insulator's conduction edge less the channel's. By our own rule, the glass's valence edge passes over one filled level for every 20 anions, which in oxides usually puts it 0.2 to 0.7 eV under the highest, and with nitrogen can put it further. Its conduction edge passes over up to as many empty levels that are spread over fewer than ten atoms.", "run_times": ["r²SCAN and HSE06 on the channel's crystal in our DFT code (8 atoms): 40 s on 16 vCPUs (AMD EPYC).", "melt, quench and vibrations of the glass with PET-MAD, 6 runs (106 atoms): 2,208 to 2,354 s each on 4 vCPUs (AMD EPYC).", "r²SCAN relaxation of the glass in our DFT code, 6 runs (106 atoms): 88 to 335 s each on 16 vCPUs (AMD EPYC, Intel Xeon).", "levels of the glass in our DFT code, once with HSE06 and twice with dielectric-dependent PBE0, 6 runs (106 atoms): 229 to 548 s each on 16 vCPUs (AMD EPYC, Intel Xeon).", "melt and quench of the insulator on the channel with PET-MAD, 10 runs (231 atoms): 506 to 1,883 s each on 16 vCPUs (AMD EPYC, Intel Xeon).", "r²SCAN relaxation of the stack in our DFT code, 10 runs (231 atoms): 159 to 809 s each on 16 vCPUs (AMD EPYC, Intel Xeon)."]}